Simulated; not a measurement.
{"formula": "K5Na3Mo4O16", "space_group": "P1", "property": "point defect", "of": {"defect": "interstitial H"}, "method": {"name": "r²SCAN supercell at one k-point, searched from several starting structures in PBEsol, corrected for its size, and set against HSE06's band edges", "program": "VASP 6.6.1, with our DFT code for the band edges and the permittivity, and pydefect 0.10.1 for the correction", "known_error": "Hydrogen's levels were 0.07 eV from measured ones on average in eight semiconductors, though in wide gaps it came out deep where a shallow state is also seen; formation energies were 0.5 eV off for Schottky and Frenkel pairs, nearly all in halides, and a like calculation of neutral oxygen vacancies was 0.8 eV off."}, "notes": ["Charges from +1 to −1 were calculated, in a supercell of 84 atoms whose images lie 10.2 Å apart. There, at one mean-value k-point, away from Γ, VASP relaxed eleven defect structures with PBEsol, and then, with r²SCAN, the best at each charge that the defect held. A relaxation stops, often at its first step in the second functional, once it is predicted to gain under 4 meV more in the first or 8 meV in the second, and that gain is counted. One that runs out of steps may have up to 50 meV left. The size correction (after Kumagai and Oba) uses a static permittivity of 6.0 to 8.2 by axis.", "Only its likeliest places were calculated, so a lower one may have been missed. Only the nearest neighbours are listed, so longer bonds may be left out. In such a compound of Mo, HSE06's gap may be too wide as well as too narrow, and the levels' depths err with it. The edges' error also passes into the formation energies of charged states, and of those with a shallow or localised carrier.", "The remaining notes are on the crystal's structure and ground state.", "In a wide-gap oxide of Ti, V, Nb, Ta, Mo or W, the gap in r²SCAN is typically 0 to 15% below the measured edge of absorption, by our tests."], "caution": "Some of these results are doubtful; see the notes after them.", "values": {"host_band_gap_eV": 5.88, "stable_charges": [1, -1], "transition_levels": [{"charges": "+1/-1", "above_valence_band_eV": 4.36, "below_conduction_band_eV": 1.52}], "formation_energy_with_fermi_level_at_valence_band_top_eV": {"+1": -2.32, "0": 2.15, "-1": 6.4}, "formation_energy_with_fermi_level_in_mid_gap_eV": 0.62, "growth_for_these_energies": {"favours_the_defect": "most", "chemical_potentials_from_elements_at_0_K_eV": {"H": -0.71}, "in_equilibrium_with": ["H₂ gas at 1000 K and 1 bar"]}, "capture_of_a_carrier": {"charge_before": -1, "captures": "hole", "zero_phonon_line_eV": 4.25, "relaxation_energy_eV": 2.35, "mean_phonon_energy_meV": null, "huang_rhys_factor": null, "classical_barrier_to_nonradiative_capture_eV": null, "emission_peak_if_radiative_eV": 1.9, "emission_width_at_300_K_eV": 0.87}}, "structure": {"cell": {"a": 5.924, "b": 5.942, "c": 15.027, "alpha": 90.99, "beta": 89.56, "gamma": 119.13}, "sites": [["K", "1a", 0, 0, 0], ["K", "1a", 0.092, 0.0808, 0.4989], ["K", "1a", 0.4081, 0.7124, 0.1714], ["K", "1a", 0.6388, 0.3052, 0.8316], ["K", "1a", 0.7844, 0.4251, 0.3357], ["Na", "1a", 0.3369, 0.6683, 0.6787], ["Na", "1a", 0.705, 0.3585, 0.082], ["Na", "1a", 0.725, 0.3771, 0.5894], ["Mo", "1a", 0.0089, 1.0139, 0.7227], ["Mo", "1a", 0.0715, 0.0484, 0.2226], ["Mo", "1a", 0.3383, 0.6676, 0.9411], ["Mo", "1a", 0.4262, 0.7346, 0.4535], ["O", "1a", 0.0015, 0.5327, 0.9578], ["O", "1a", 0.0516, 0.1085, 0.8353], ["O", "1a", 0.1559, 0.5929, 0.5263], ["O", "1a", 0.3021, 0.225, 0.6675], ["O", "1a", 0.3169, 0.6342, 0.3435], ["O", "1a", 0.4117, 0.202, 0.2104], ["O", "1a", 0.4311, 0.7103, 0.8283], ["O", "1a", 0.4519, 0.4808, 0.9964], ["O", "1a", 0.4876, 0.973, -0.0041], ["O", "1a", 0.5732, 0.0733, 0.4673], ["O", "1a", 0.6389, 0.6221, 0.4865], ["O", "1a", 0.7585, 0.0526, 0.6735], ["O", "1a", 0.9464, 0.6915, 0.7081], ["O", "1a", 0.9367, 0.7466, 0.1657], ["O", "1a", 0.9529, 0.2314, 0.1678], ["O", "1a", 0.9652, 0.994, 0.3335]], "relaxed_in": "r²SCAN", "starting_structure": "a calculated one from the Materials Project"}, "ground_state": {"method": "r²SCAN", "program": "our DFT code", "energy_above_hull_meV_per_atom": 6, "magnetic_order": "none"}, "notes_on_the_results": {"notes": ["Aligned by the mean electrostatic potential, HSE06's valence-band top lies 0.72 eV below r²SCAN's, and its conduction-band bottom 0.40 eV above r²SCAN's, whose gap is 4.77 eV with the supercell's settings. Unless it is said below, a deep level stays put while those edges move, so its depth changes by that edge's shift.", "The level (+1/−1) takes more than one electron at once (negative U), and there the charge 0 lies 0.11 eV higher.", "At a charge of +1, it has 1 O at 1.07 Å. At a charge of −1, it has 1 Mo at 1.95 Å and 3 K at 2.65 to 2.84 Å.", "At a charge of −1 the defect can capture a hole from the valence-band top, which frees 4.25 eV. The atoms then rearrange, by 7.5 amu^½ Å in mass-weighted distance, and give 2.35 eV to phonons, so the emission peaks at 1.90 eV. Of that relaxation, 0.40 eV is the correction for the cell's size, mostly for the ions' polarisation beyond it. The motion and its forces are only those within the cell. An atom moves by 1.5 Å or more, so that distance is too long if a like site lies nearer. By the forces that set off that motion, the phonons' mean energy is 33 meV, and so the Huang–Rhys factor is 71. That makes the band 0.66 eV wide at half its height in the cold, and 0.87 eV at 300 K. The two states' parabolas cross 0.38 eV up, which is the classical barrier to capture without light. Any error in HSE06's gap passes into these energies. This capture is at the level (0/−1), 4.25 eV above the valence-band top and 1.63 eV below the conduction-band bottom. That isn't among the levels above, since the state at a charge of 0 misses being stable by 0.11 eV where it comes nearest. In that state, with one unpaired electron and 80% of the atoms' spin on one Mo, it has 1 O at 1.00 Å. One pair of parabolas doesn't describe so long a move, so the phonons' energy, the Huang–Rhys factor and the barrier can't be trusted. The hole is taken from its band's edge, though by this method it first traps itself in this crystal, by 0.97 eV, which would lower the zero-phonon line by as much. In our tests in GaN, this method's emission peaks were 0.15 to 0.9 eV too low.", "H₂ is taken as no richer than at 1000 K and 1 bar, and all else is at 0 K. Steam and hydrogen's other gaseous compounds are counted only as solids at 0 K, so in a crystal that hydrogen reduces easily the true formation energy is higher. With the Fermi level less than 2.32 eV above the valence-band top its energy is below zero, so it would form until it had pushed the Fermi level back.", "The remaining notes are on the crystal's structure and ground state.", "The crystal's relaxation moved far from the starting structure."]}, "run_times": {"this_property": ["Our DFT code, r²SCAN single point (28 atoms, 24 k-points): 16 s on 16 vCPUs (Intel Xeon).", "Our DFT code, HSE06 single point with band energies (28 atoms, 12 k-points, bands at 3 k-points): 3.5 min on 16 vCPUs (Intel Xeon).", "Our DFT code, r²SCAN single point with band energies (28 atoms, 50 k-points, bands at 4 k-points): 12 s on 16 vCPUs (AMD EPYC).", "Our DFT code, r²SCAN DFPT Γ-point phonons, permittivity and Born charges with their ground state (28 atoms, 24 k-points, further k-points of its own for the field's response): 89 s on 16 vCPUs (AMD EPYC).", "pydefect, finite-size charge corrections, 12 runs: 2 to 3 s each on 4 vCPUs, summing to 29 s.", "Its runs, timed or not, include those on the perfect crystal, and any on an element, but not those behind its hull of competing phases."]}}